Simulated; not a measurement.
{"material": "Cu₃Se₂ on diamond(111)", "family": "contacts to diamond", "design": {"semiconductor": "diamond", "face": "(111)", "contact": "Cu3Se2", "termination": null}, "name": "Cu₃Se₂ on diamond(111)", "semiconductor": "diamond", "semiconductor_face": "(111)", "contact": "Cu3Se2", "contact_structure": "relaxed from COD 9009856", "contact_space_group": "P-42_1m", "spin": "none, so any magnetic order is left out", "terminating_element": null, "segregated_element": null, "method": "Periodic cells of alternating semiconductor and contact, each with two interfaces and its own orientation of the contact, which takes the strain. The learned potential PET-MAD chose each cell's endings and arrangement. Our DFT code then relaxed all but the semiconductor's middle in r²SCAN (PAW, 480 eV). A barrier joins r²SCAN's Fermi level to the bulk's HSE06 band edges through the electrostatic potential in that middle, with spin–orbit coupling in the valence edge. It and the interface energy are means of the cell's two interfaces. The interface energy is against the bulk semiconductor and the strained contact, whose strain energy is the learned potential's, at the chemical potentials given, which are in the middle of any range that is left free, and against the pure element for any added atoms. That with no reservoir has each cell at the potentials that favour it least, of those that the two crystals allow. A relaxation has settled once its forces are under 0.12 eV/Å and the next step promises under 0.03 eV, or once they are under 0.35 eV/Å and two steps have gained under 0.03 eV.", "check_against_measurements": {"summary": "This method failed its comparison with measurements on such contacts. Against published hole barriers of 38 contacts on bare or terminated diamond, it was 0.62 eV off (root mean square), and 0.31 eV too high on average. The difference between two contacts or terminations was 0.66 eV off, which ties with the 0.67 eV of predicting none. Compounds and interface energies are unchecked. That comparison came before terminated faces were made to keep their order, and a rerun of most of those cases was no better. The calculated gap is 5.30 eV, against a measured 5.47 (as quoted by Baumann and Nemanich, Journal of Applied Physics 83, 2072, 1998). So these values are this method's, and aren't known to be a real contact's.", "properties": {}}, "notes": ["with one cell, the barrier is that of the arrangement found, and another search could give a different one", "every interface is clean and at 0 K; the search lets the outer 3 to 4 Å of each crystal mix, which for a reactive metal can take up most or all of the contact, as that may be only 11 Å thick", "the search is short and can miss the lowest arrangement, and the barriers have no image lowering or band bending", "the k-mesh is shifted to leave out the zone's centre, so states at a band's very edge aren't sampled; a negative barrier means that the Fermi level lies in the band, and its size is rough", "VASP supplied the band edges' small steps from the k-mesh to the true extrema, and the spin–orbit shift"], "electron_barrier_eV": 3.92, "hole_barrier_eV": 1.37, "hse06_band_gap_eV": 5.3, "interface_energy_J_per_m2": 3.36, "interface_energy_with_no_reservoir_J_per_m2": 3.45, "values_are": "means over the cells", "cells_without_a_result": 0, "barrier_standard_error_eV": 0.14, "barrier_standard_error_is": "from the 0.14 eV by which such a contact's cells usually scatter", "chemical_potentials_against_the_elements_eV": {"C": 0.0, "Cu": -0.16, "Se": -0.24}, "cells": [{"contact_face": "(100)", "contact_strains_percent": [0.8, -0.5], "area_angstrom2": 54.9, "formula": "C180Cu32Se24", "electron_barrier_eV": 3.92, "hole_barrier_eV": 1.37, "interface_energy_J_per_m2": 3.36, "k_mesh": [6, 2, 1], "largest_force_eV_per_angstrom": 0.323, "relaxation_settled": true, "thickest_mixed_layer_angstrom": 0.0, "contact_atoms": 56, "contact_atoms_over_3.6_angstrom_from_the_semiconductors": 38, "structure_from_the_learned_potential": {"lattice_angstrom": [[0.0, 4.361, 0.0], [-12.589, 0.0, 0.0], [-3.655, -0.025, 35.87]], "species": ["Cu", "Cu", "Cu", "Cu", "Cu", "Cu", "Se", "Cu", "Se", "Se", "Se", "C", "C", "C", "C", "C", "C", "C", "C", "C", "C", "C", "C", "C", "C", "C", "C", "C", "C", "C", "C", "C", "C", "C", "C", "C", "C", "C", "C", "C", "C", "C", "C", "C", "C", "C", "C", "C", "C", "C", "C", "C", "C", "C", "C", "C", "C", "C", "C", "C", "C", "C", "C", "C", "C", "C", "C", "C", "C", "C", "C", "C", "C", "C", "C", "C", "C", "C", "C", "C", "C", "C", "C", "C", "C", "C", "C", "C", "C", "C", "C", "C", "C", "C", "C", "C", "C", "C", "C", "C", "C", "C", "C", "C", "C", "C", "C", "C", "C", "C", "C", "C", "C", "C", "C", "C", "C", "C", "C", "C", "C", "C", "C", "C", "C", "C", "C", "C", "C", "C", "C", "C", "C", "C", "C", "C", "C", "C", "C", "C", "C", "C", "C", "C", "C", "C", "C", "C", "C", "C", "C", "C", "C", "C", "C", "C", "C", "C", "C", "C", "C", "C", "C", "C", "C", "C", "C", "C", "C", "C", "C", "C", "C", "C", "C", "C", "C", "C", "C", "C", "C", "C", "C", "C", "C", "C", "C", "C", "C", "C", "C", "Se", "Se", "Se", "Cu", "Se", "Cu", "Cu", "Cu", "Cu", "Cu", "Cu", "Se", "Se", "Se", "Se", "Cu", "Cu", "Cu", "Cu", "Cu", "Cu", "Se", "Se", "Se", "Se", "Cu", "Cu", "Cu", "Cu", "Cu", "Cu", "Se", "Se", "Se", "Se", "Cu", "Cu", "Cu", "Cu", "Cu", "Cu", "Se", "Se", "Se", "Se"], "cartesian_positions_angstrom": [[-2.917, 2.732, -13.232], [-9.374, 2.791, -13.003], [-8.672, 0.722, -10.549], [-12.482, 2.909, -10.549], [-1.3, 0.714, -10.555], [-5.191, 2.881, -10.526], [-2.286, 2.898, -10.493], [-10.049, 2.902, -10.5], [-7.61, 2.903, -10.423], [-11.292, 0.719, -10.416], [-4.388, 0.702, -10.387], [-1.265, 0.718, -8.498], [-8.803, 0.719, -8.475], [-2.502, 2.911, -8.469], [-12.577, 2.908, -8.482], [-3.832, 0.725, -8.456], [-10.065, 2.906, -8.467], [-7.563, 2.909, -8.448], [-5.048, 2.89, -8.465], [-11.318, 0.723, -8.454], [-6.284, 0.725, -8.367], [-2.524, 1.444, -8.026], [-7.553, 1.441, -8.007], [-0.006, 1.455, -8.013], [-3.792, 3.622, -8.004], [-6.292, 3.64, -8.001], [-1.241, 3.638, -7.995], [-10.053, 1.456, -7.994], [-8.82, 3.639, -7.98], [-11.322, 3.621, -7.987], [-5.059, 1.458, -7.931], [-2.523, 1.451, -6.434], [-3.773, 3.633, -6.421], [-1.257, 3.63, -6.422], [0.001, 1.457, -6.431], [-11.331, 3.639, -6.414], [-10.07, 1.449, -6.417], [-8.809, 3.634, -6.409], [-7.555, 1.458, -6.407], [-6.294, 3.637, -6.401], [-5.032, 1.456, -6.382], [-1.26, 2.176, -5.923], [-11.329, 2.183, -5.914], [-2.516, -0.0, -5.92], [-0.004, 4.366, -5.916], [-8.818, 2.18, -5.906], [-10.067, -0.003, -5.906], [-7.555, 0.005, -5.903], [-3.769, 2.185, -5.907], [-5.032, 4.356, -5.899], [-6.296, 2.181, -5.896], [-1.26, 2.181, -4.376], [-11.333, 2.18, -4.371], [-0.003, 4.362, -4.371], [-2.519, 0.001, -4.371], [-10.07, 0.001, -4.364], [-8.816, 2.181, -4.364], [-3.779, 2.182, -4.365], [-7.554, 4.358, -4.363], [-6.299, 2.183, -4.356], [-5.04, 4.355, -4.36], [-3.779, 0.724, -3.857], [-5.038, 2.906, -3.847], [-1.262, 0.73, -3.859], [-2.518, 2.907, -3.858], [-11.331, 0.726, -3.855], [-0.002, 2.908, -3.857], [-8.811, 0.728, -3.853], [-10.076, 2.907, -3.853], [-6.298, 0.725, -3.85], [-7.559, 2.906, -3.847], [-3.777, 0.727, -2.313], [-5.036, 2.907, -2.313], [-1.259, 0.727, -2.313], [-2.518, 2.907, -2.313], [-11.33, 0.727, -2.313], [0.0, 2.907, -2.313], [-8.812, 0.727, -2.313], [-10.071, 2.907, -2.313], [-6.294, 0.727, -2.313], [-7.553, 2.907, -2.313], [-2.518, 1.454, -1.799], [-3.777, 3.634, -1.799], [0.0, 1.454, -1.799], [-1.259, 3.634, -1.799], [-10.071, 1.454, -1.799], [-11.33, 3.634, -1.799], [-7.553, 1.454, -1.799], [-8.812, 3.634, -1.799], [-5.036, 1.454, -1.799], [-6.294, 3.634, -1.799], [-2.518, 1.454, -0.257], [-3.777, 3.634, -0.257], [0.0, 1.454, -0.257], [-1.259, 3.634, -0.257], [-10.071, 1.454, -0.257], [-11.33, 3.634, -0.257], [-7.553, 1.454, -0.257], [-8.812, 3.634, -0.257], [-5.036, 1.454, -0.257], [-6.294, 3.634, -0.257], [-1.259, 2.18, 0.257], [-2.518, 4.361, 0.257], [-11.33, 2.18, 0.257], [0.0, 4.361, 0.257], [-8.812, 2.18, 0.257], [-10.071, 4.361, 0.257], [-6.294, 2.18, 0.257], [-7.553, 4.361, 0.257], [-3.777, 2.18, 0.257], [-5.036, 4.361, 0.257], [-1.259, 2.18, 1.799], [-2.518, 4.361, 1.799], [-11.33, 2.18, 1.799], [0.0, 4.361, 1.799], [-8.812, 2.18, 1.799], [-10.071, 4.361, 1.799], [-6.294, 2.18, 1.799], [-7.553, 4.361, 1.799], [-3.777, 2.18, 1.799], [-5.036, 4.361, 1.799], [0.0, 2.907, 2.313], [-1.259, 0.727, 2.313], [-10.071, 2.907, 2.313], [-11.33, 0.727, 2.313], [-7.553, 2.907, 2.313], [-8.812, 0.727, 2.313], [-5.036, 2.907, 2.313], [-6.294, 0.727, 2.313], [-2.518, 2.907, 2.313], [-3.777, 0.727, 2.313], [0.004, 2.905, 3.85], [-1.259, 0.731, 3.848], [-10.067, 2.903, 3.855], [-11.326, 0.726, 3.854], [-7.559, 2.905, 3.856], [-8.812, 0.725, 3.858], [-5.037, 2.91, 3.854], [-6.293, 0.728, 3.855], [-2.516, 2.911, 3.849], [-3.776, 0.728, 3.853], [-1.256, 3.636, 4.358], [-3.776, 3.635, 4.364], [-5.034, 1.457, 4.366], [-11.324, 3.631, 4.366], [-2.516, 1.456, 4.363], [-12.586, 1.454, 4.363], [-6.3, 3.635, 4.366], [-7.554, 1.452, 4.37], [-8.815, 3.636, 4.377], [-10.07, 1.451, 4.373], [-1.256, 3.629, 5.897], [-12.587, 1.46, 5.902], [-5.026, 1.452, 5.909], [-11.329, 3.631, 5.909], [-2.522, 1.451, 5.904], [-3.78, 3.639, 5.908], [-6.291, 3.629, 5.913], [-7.555, 1.455, 5.914], [-10.067, 1.446, 5.92], [-8.81, 3.641, 5.925], [0.0, 0.0, 6.389], [-2.513, 4.357, 6.401], [-1.262, 2.178, 6.401], [-3.772, 2.185, 6.414], [-6.29, 2.173, 6.418], [-5.034, 0.001, 6.423], [-11.323, 2.181, 6.421], [-7.549, 0.004, 6.426], [-8.813, 2.184, 6.419], [-10.077, -0.003, 6.441], [-0.021, 4.355, 7.936], [-6.285, 2.187, 7.988], [-3.782, 2.176, 7.985], [-2.51, 0.009, 7.998], [-5.017, 4.351, 7.999], [-7.559, 4.35, 8.003], [-8.796, 2.177, 7.992], [-1.251, 2.171, 7.998], [-11.344, 2.187, 8.001], [-10.073, 0.008, 8.032], [-1.244, 0.727, 8.368], [-2.52, 2.901, 8.438], [-6.286, 0.726, 8.443], [-7.539, 2.901, 8.467], [-0.008, 2.922, 8.464], [-3.763, 0.729, 8.469], [-11.383, 0.728, 8.455], [-5.029, 2.902, 8.479], [-10.057, 2.902, 8.471], [-8.811, 0.733, 8.492], [-11.944, 0.769, 10.385], [-6.258, 0.724, 10.406], [-2.576, 2.896, 10.415], [-7.478, 2.905, 10.506], [-9.862, 2.908, 10.484], [-3.596, 0.715, 10.527], [-0.138, 2.956, 10.526], [-5.041, 2.904, 10.536], [-8.826, 0.731, 10.56], [-2.106, 2.686, 13.257], [-8.194, 2.749, 13.014], [-5.875, 2.88, 12.937], [-12.369, 2.934, 13.031], [-3.074, 0.569, 13.078], [-9.188, 0.615, 13.165], [-5.319, 0.7, 13.874], [-11.531, 0.773, 13.788], [-7.468, 4.287, 14.892], [-1.041, 4.181, 14.869], [-3.362, 0.868, 15.594], [-9.697, 0.865, 15.695], [-5.73, 0.966, 16.26], [-12.02, 0.971, 16.247], [-2.597, 3.028, 16.395], [-8.902, 3.013, 16.43], [-6.52, 3.116, 17.049], [-12.807, 3.104, 17.063], [-4.314, 4.141, 17.929], [-10.607, 4.143, 17.938], [-2.108, 3.119, 18.808], [-8.408, 3.106, 18.808], [-6.035, 3.025, 19.463], [-12.316, 3.012, 19.441], [-2.897, 0.968, 19.594], [-9.199, 0.97, 19.63], [-5.26, 0.866, 20.254], [-11.522, 0.863, 20.188], [-7.577, 4.202, 21.003], [-1.167, 4.286, 20.969], [-3.317, 0.688, 21.981], [-9.702, 0.736, 22.091], [-5.575, 0.587, 22.75], [-12.044, 0.625, 22.71], [-2.764, 2.871, 22.913], [-8.911, 2.905, 22.846]]}, "structure_relaxed_in_r2scan": {"lattice_angstrom": [[0.0, 4.361, 0.0], [-12.589, 0.0, 0.0], [-3.666, 0.0, 35.863]], "species": ["Cu", "Cu", "Cu", "Cu", "Cu", "Cu", "Se", "Cu", "Se", "Se", "Se", "C", "C", "C", "C", "C", "C", "C", "C", "C", "C", "C", "C", "C", "C", "C", "C", "C", "C", "C", "C", "C", "C", "C", "C", "C", "C", "C", "C", "C", "C", "C", "C", "C", "C", "C", "C", "C", "C", "C", "C", "C", "C", "C", "C", "C", "C", "C", "C", "C", "C", "C", "C", "C", "C", "C", "C", "C", "C", "C", "C", "C", "C", "C", "C", "C", "C", "C", "C", "C", "C", "C", "C", "C", "C", "C", "C", "C", "C", "C", "C", "C", "C", "C", "C", "C", "C", "C", "C", "C", "C", "C", "C", "C", "C", "C", "C", "C", "C", "C", "C", "C", "C", "C", "C", "C", "C", "C", "C", "C", "C", "C", "C", "C", "C", "C", "C", "C", "C", "C", "C", "C", "C", "C", "C", "C", "C", "C", "C", "C", "C", "C", "C", "C", "C", "C", "C", "C", "C", "C", "C", "C", "C", "C", "C", "C", "C", "C", "C", "C", "C", "C", "C", "C", "C", "C", "C", "C", "C", "C", "C", "C", "C", "C", "C", "C", "C", "C", "C", "C", "C", "C", "C", "C", "C", "C", "C", "C", "C", "C", "C", "Se", "Se", "Se", "Cu", "Se", "Cu", "Cu", "Cu", "Cu", "Cu", "Cu", "Se", "Se", "Se", "Se", "Cu", "Cu", "Cu", "Cu", "Cu", "Cu", "Se", "Se", "Se", "Se", "Cu", "Cu", "Cu", "Cu", "Cu", "Cu", "Se", "Se", "Se", "Se", "Cu", "Cu", "Cu", "Cu", "Cu", "Cu", "Se", "Se", "Se", "Se"], "cartesian_positions_angstrom": [[-2.939, 2.606, -13.471], [-9.341, 2.786, -13.026], [-8.64, 0.721, -10.566], [-12.492, 2.905, -10.544], [-1.366, 0.708, -10.566], [-5.134, 2.889, -10.558], [-2.298, 2.887, -10.492], [-10.051, 2.895, -10.525], [-7.602, 2.905, -10.438], [-11.3, 0.718, -10.438], [-4.4, 0.704, -10.392], [-1.266, 0.718, -8.497], [-8.799, 0.722, -8.474], [-2.505, 2.908, -8.463], [-12.581, 2.907, -8.475], [-3.824, 0.722, -8.453], [-10.066, 2.905, -8.47], [-7.555, 2.909, -8.444], [-5.042, 2.896, -8.464], [-11.325, 0.724, -8.45], [-6.282, 0.727, -8.36], [-2.522, 1.443, -8.022], [-7.547, 1.442, -8.0], [-0.011, 1.457, -8.008], [-3.79, 3.624, -8.0], [-6.284, 3.641, -8.006], [-1.248, 3.637, -8.0], [-10.056, 1.456, -7.999], [-8.818, 3.638, -7.991], [-11.324, 3.624, -7.994], [-5.051, 1.459, -7.943], [-2.526, 1.454, -6.432], [-3.777, 3.634, -6.427], [-1.257, 3.638, -6.429], [-0.003, 1.453, -6.429], [-11.327, 3.636, -6.425], [-10.068, 1.453, -6.425], [-8.813, 3.635, -6.422], [-7.554, 1.45, -6.403], [-6.295, 3.631, -6.407], [-5.043, 1.461, -6.393], [-1.258, 2.182, -5.926], [-11.33, 2.181, -5.921], [-2.522, 0.0, -5.924], [0.0, 4.362, -5.918], [-8.814, 2.181, -5.913], [-10.068, 0.002, -5.909], [-7.553, -0.002, -5.905], [-3.78, 2.186, -5.909], [-5.037, 4.359, -5.909], [-6.299, 2.181, -5.896], [-1.258, 2.178, -4.374], [-11.329, 2.181, -4.373], [0.001, 4.358, -4.372], [-2.516, -0.004, -4.374], [-10.072, 0.001, -4.365], [-8.811, 2.182, -4.366], [-3.778, 2.182, -4.365], [-7.554, 4.364, -4.36], [-6.298, 2.187, -4.357], [-5.037, 4.358, -4.366], [-3.776, 0.723, -3.857], [-5.036, 2.91, -3.848], [-1.258, 0.723, -3.859], [-2.517, 2.903, -3.855], [-11.332, 0.728, -3.857], [0.0, 2.906, -3.857], [-8.815, 0.729, -3.853], [-10.071, 2.908, -3.855], [-6.293, 0.73, -3.853], [-7.555, 2.912, -3.849], [-3.777, 0.727, -2.313], [-5.036, 2.907, -2.313], [-1.259, 0.727, -2.313], [-2.518, 2.907, -2.313], [-11.33, 0.727, -2.313], [0.0, 2.907, -2.313], [-8.812, 0.727, -2.313], [-10.071, 2.907, -2.313], [-6.294, 0.727, -2.313], [-7.553, 2.907, -2.313], [-2.518, 1.454, -1.799], [-3.777, 3.634, -1.799], [0.0, 1.454, -1.799], [-1.259, 3.634, -1.799], [-10.071, 1.454, -1.799], [-11.33, 3.634, -1.799], [-7.553, 1.454, -1.799], [-8.812, 3.634, -1.799], [-5.036, 1.454, -1.799], [-6.294, 3.634, -1.799], [-2.518, 1.454, -0.257], [-3.777, 3.634, -0.257], [0.0, 1.454, -0.257], [-1.259, 3.634, -0.257], [-10.071, 1.454, -0.257], [-11.33, 3.634, -0.257], [-7.553, 1.454, -0.257], [-8.812, 3.634, -0.257], [-5.036, 1.454, -0.257], [-6.294, 3.634, -0.257], [-1.259, 2.18, 0.257], [-2.518, 4.361, 0.257], [-11.33, 2.18, 0.257], [0.0, 4.361, 0.257], [-8.812, 2.18, 0.257], [-10.071, 4.361, 0.257], [-6.294, 2.18, 0.257], [-7.553, 4.361, 0.257], [-3.777, 2.18, 0.257], [-5.036, 4.361, 0.257], [-1.259, 2.18, 1.799], [-2.518, 4.361, 1.799], [-11.33, 2.18, 1.799], [0.0, 4.361, 1.799], [-8.812, 2.18, 1.799], [-10.071, 4.361, 1.799], [-6.294, 2.18, 1.799], [-7.553, 4.361, 1.799], [-3.777, 2.18, 1.799], [-5.036, 4.361, 1.799], [0.0, 2.907, 2.313], [-1.259, 0.727, 2.313], [-10.071, 2.907, 2.313], [-11.33, 0.727, 2.313], [-7.553, 2.907, 2.313], [-8.812, 0.727, 2.313], [-5.036, 2.907, 2.313], [-6.294, 0.727, 2.313], [-2.518, 2.907, 2.313], [-3.777, 0.727, 2.313], [-0.0, 2.908, 3.85], [-1.256, 0.723, 3.852], [-10.068, 2.921, 3.855], [-11.33, 0.737, 3.853], [-7.548, 2.912, 3.859], [-8.812, 0.74, 3.858], [-5.037, 2.899, 3.858], [-6.296, 0.725, 3.856], [-2.518, 2.892, 3.85], [-3.774, 0.715, 3.854], [-1.266, 3.627, 4.354], [-3.774, 3.622, 4.366], [-5.031, 1.443, 4.366], [-11.331, 3.642, 4.361], [-2.518, 1.441, 4.37], [-12.591, 1.459, 4.366], [-6.29, 3.636, 4.379], [-7.549, 1.458, 4.373], [-8.807, 3.646, 4.368], [-10.071, 1.466, 4.369], [-1.259, 3.627, 5.894], [-12.587, 1.459, 5.906], [-5.029, 1.447, 5.912], [-11.331, 3.636, 5.903], [-2.516, 1.441, 5.915], [-3.777, 3.626, 5.914], [-6.293, 3.634, 5.929], [-7.554, 1.459, 5.92], [-10.07, 1.461, 5.918], [-8.813, 3.645, 5.921], [-0.007, -0.003, 6.389], [-2.515, 4.35, 6.412], [-1.26, 2.177, 6.406], [-3.773, 2.172, 6.424], [-6.286, 2.177, 6.426], [-5.026, -0.003, 6.431], [-11.328, 2.188, 6.42], [-7.554, 0.007, 6.431], [-8.811, 2.189, 6.427], [-10.08, 0.008, 6.431], [-0.011, 4.354, 7.932], [-6.29, 2.185, 7.994], [-3.782, 2.182, 7.994], [-2.51, 0.004, 8.006], [-5.021, 4.361, 8.007], [-7.566, 4.352, 8.01], [-8.803, 2.174, 8.0], [-1.245, 2.178, 8.001], [-11.341, 2.192, 7.992], [-10.08, 0.008, 8.021], [-1.239, 0.727, 8.352], [-2.516, 2.899, 8.452], [-6.295, 0.726, 8.452], [-7.547, 2.903, 8.472], [-0.003, 2.924, 8.461], [-3.759, 0.734, 8.474], [-11.379, 0.735, 8.444], [-5.035, 2.911, 8.477], [-10.06, 2.906, 8.466], [-8.822, 0.73, 8.494], [-12.001, 0.783, 10.371], [-6.251, 0.733, 10.441], [-2.576, 2.885, 10.445], [-7.49, 2.902, 10.531], [-9.881, 2.917, 10.493], [-3.576, 0.71, 10.553], [-0.094, 2.967, 10.558], [-5.047, 2.913, 10.542], [-8.896, 0.734, 10.58], [-2.082, 2.459, 13.629], [-8.246, 2.724, 13.032], [-5.934, 2.909, 12.933], [-12.425, 2.972, 13.049], [-3.08, 0.437, 13.084], [-9.231, 0.592, 13.184], [-5.32, 0.716, 13.846], [-11.549, 0.811, 13.787], [-7.444, 4.317, 14.881], [-1.077, 4.356, 14.836], [-3.369, 1.076, 15.542], [-9.705, 0.927, 15.665], [-5.713, 1.038, 16.263], [-12.026, 1.067, 16.259], [-2.605, 3.182, 16.379], [-8.902, 3.076, 16.413], [-6.529, 3.185, 17.051], [-12.835, 3.208, 17.053], [-4.348, 4.209, 17.94], [-10.633, 4.202, 17.919], [-2.144, 3.191, 18.815], [-8.438, 3.187, 18.796], [-6.08, 3.147, 19.488], [-12.355, 3.093, 19.439], [-2.958, 1.044, 19.592], [-9.248, 1.052, 19.594], [-5.305, 1.027, 20.296], [-11.566, 0.95, 20.195], [-7.619, 4.327, 20.995], [-1.22, 4.339, 20.974], [-3.354, 0.711, 22.006], [-9.724, 0.778, 22.071], [-5.604, 0.535, 22.766], [-12.037, 0.644, 22.698], [-2.739, 2.904, 22.92], [-8.909, 2.955, 22.817]]}}], "notes_on_the_results": {"notes": ["the search could add or remove atoms at the chemical potentials given, as if from a reservoir, and the interface energy includes what that gained; had the two crystals been their only source, with pure elements left over, the same cells would give 3.45 J/m², or less if those elements reacted in turn"]}, "run_times": ["structure search with the learned potential PET-MAD (236 atoms): 2,209 s on 16 vCPUs (AMD EPYC).", "r²SCAN relaxation in our DFT code (236 atoms): 1,968 s on 16 vCPUs (Intel Xeon).", "r²SCAN single point in our DFT code (236 atoms): 872 s on 16 vCPUs (Intel Xeon)."]}